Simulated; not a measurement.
{"material": "amorphous Si₀.₆Ca₀.₄O₁.₆ on GaN", "family": "amorphous insulators on GaN and silicon carbide", "design": {"channel": "GaN", "host": "Si", "guest": "Ca", "share": 0.4, "nitrogen": 0}, "what": "one periodic stack of amorphous Si₀.₆Ca₀.₄O₁.₆ and GaN(0001), with two interfaces", "formula": "Ca18Ga120H18N120O81Si27", "method": "Quenched from the melt with the learned potential PET-MAD, and partly relaxed in r²SCAN with the channel's inner planes held. The barriers use this stack's line-up, HSE06 edges for the channel, and dielectric-dependent PBE0 edges for the vibrating glass. The channel is two mirrored halves, whose backs are capped with hydrogen and face each other across a gap.", "check_against_measurements": {"summary": "Barriers for holes were compared with 18 photoemission values from three groups, mostly of simple oxides on GaN. A change of insulator within one group's values was 0.63 eV off, against 1.03 eV for predicting no change, but among the metal oxides alone it was hardly better than predicting no change. Barriers for electrons failed the same check (1.6 eV off, no better than no change), and oxynitrides, the interface's own dipole and the other properties are unchecked.", "properties": {"barrier for holes": {"bar": "missed, with an error in a change of 0.63 eV, where 0.5 was allowed and predicting no change gives 1.03", "least_change_taken_as_resolved": "0.65 eV"}}, "failed": {"barrier for electrons": "an error in a change of 1.63 eV, against a bar of 0.50 and 1.60 for predicting no change"}}, "known_limit": "Against 12 measured cases on GaN and SiC, ten of this method's conduction edges were within about 0.8 eV, as often high as low. MgO's was about 3 eV too low, and that of an oxide of Al and Ti 1.5 eV too high. So a change in the barrier for electrons between insulators was no better than predicting none.", "caveats": ["By our own rule, a cell is partly crystallised if its cations' strongest Bragg peak is over half a perfect crystal's. Glassy ones have 0.15 to 0.4 of it, and some lie between.", "The hybrid's gaps of these glasses can miss those of real films by about 2 eV either way. Silica's is 9.9 eV against a measured 8.9 (Afanas'ev and Stesmans, 2000), and MgO's barriers on GaN are 2.3 eV for holes and 0.1 for electrons, against a measured 1.2 and 2.8 (Supardan and colleagues, 2019)."], "against_photoemission": "This very pair wasn't compared. In the check's SiO₂ on GaN, the barrier for holes is within 0.1 eV of the median of 2 series of measurements (whose values span 1.2 eV). This design may miss by another amount.", "quench_ps": 13.8, "partly_crystallised": false, "strongest_bragg_peak_of_the_cations": 0.263, "barriers_ev": {"electrons": 3.456, "holes": 1.274}, "r2scan_gap_at_one_k_point_ev": 1.753, "largest_force_left_ev_angstrom": 0.086, "structure_from_learned_potential": {"lattice_angstrom": [[9.567, 5.524, 0.0], [-9.567, 5.524, 0.0], [0.0, 0.0, 48.854]], "sites_fractional": [["Ga", 0.0112, 0.5068, 0.5762], ["Ga", 0.174, 0.8369, 0.574], ["Ga", 0.0037, 0.0037, 0.5666], ["Ga", 0.1627, 0.329, 0.5766], ["Ga", 0.3372, 0.6683, 0.5726], ["Ga", 0.3416, 0.1691, 0.5737], ["Ga", 0.4972, 0.5005, 0.5725], ["Ga", 0.671, 0.8383, 0.5741], ["Ga", 0.5012, 0.9982, 0.5777], ["Ga", 0.6702, 0.3388, 0.5721], ["Ga", 0.8338, 0.6675, 0.5737], ["Ga", 0.8334, 0.1794, 0.5754], ["N", 0.1708, 0.67, 0.5602], ["N", 0.3383, 0.002, 0.5613], ["N", 0.173, 0.1684, 0.5609], ["N", 0.3291, 0.4967, 0.5612], ["N", 0.5052, 0.8353, 0.5612], ["N", 0.5031, 0.338, 0.5593], ["N", 0.6674, 0.6687, 0.5612], ["N", 0.8373, 0.0082, 0.5616], ["N", 0.663, 0.1676, 0.5611], ["N", 0.8427, 0.5055, 0.562], ["N", 0.0031, 0.8349, 0.5614], ["N", 0.0039, 0.3395, 0.5614], ["Ga", 0.1665, 0.6661, 0.5209], ["Ga", 0.335, 0.0004, 0.5216], ["Ga", 0.17, 0.1697, 0.5205], ["Ga", 0.3322, 0.4992, 0.5212], ["Ga", 0.5004, 0.8343, 0.5214], ["Ga", 0.5005, 0.3338, 0.5203], ["Ga", 0.6663, 0.6667, 0.5211], ["Ga", 0.8318, 0.0015, 0.5206], ["Ga", 0.6653, 0.1658, 0.5215], ["Ga", 0.8355, 0.5003, 0.5214], ["Ga", 0.0009, 0.8318, 0.5204], ["Ga", 0.0007, 0.3347, 0.5218], ["N", 0.0, 0.5, 0.5081], ["N", 0.1667, 0.8333, 0.5081], ["N", 0.0, 0.0, 0.5081], ["N", 0.1667, 0.3333, 0.5081], ["N", 0.3333, 0.6667, 0.5081], ["N", 0.3333, 0.1667, 0.5081], ["N", 0.5, 0.5, 0.5081], ["N", 0.6667, 0.8333, 0.5081], ["N", 0.5, 0.0, 0.5081], ["N", 0.6667, 0.3333, 0.5081], ["N", 0.8333, 0.6667, 0.5081], ["N", 0.8333, 0.1667, 0.5081], ["Ga", 0.0, 0.5, 0.468], ["Ga", 0.1667, 0.8333, 0.468], ["Ga", 0.0, 0.0, 0.468], ["Ga", 0.1667, 0.3333, 0.468], ["Ga", 0.3333, 0.6667, 0.468], ["Ga", 0.3333, 0.1667, 0.468], ["Ga", 0.5, 0.5, 0.468], ["Ga", 0.6667, 0.8333, 0.468], ["Ga", 0.5, 0.0, 0.468], ["Ga", 0.6667, 0.3333, 0.468], ["Ga", 0.8333, 0.6667, 0.468], ["Ga", 0.8333, 0.1667, 0.468], ["N", 0.1667, 0.6667, 0.4549], ["N", 0.3333, 1.0, 0.4549], ["N", 0.1667, 0.1667, 0.4549], ["N", 0.3333, 0.5, 0.4549], ["N", 0.5, 0.8333, 0.4549], ["N", 0.5, 0.3333, 0.4549], ["N", 0.6667, 0.6667, 0.4549], ["N", 0.8333, 1.0, 0.4549], ["N", 0.6667, 0.1667, 0.4549], ["N", 0.8333, 0.5, 0.4549], ["N", 0.0, 0.8333, 0.4549], ["N", 1.0, 0.3333, 0.4549], ["Ga", 0.1667, 0.6667, 0.4148], ["Ga", 0.3333, 1.0, 0.4148], ["Ga", 0.1667, 0.1667, 0.4148], ["Ga", 0.3333, 0.5, 0.4148], ["Ga", 0.5, 0.8333, 0.4148], ["Ga", 0.5, 0.3333, 0.4148], ["Ga", 0.6667, 0.6667, 0.4148], ["Ga", 0.8333, 1.0, 0.4148], ["Ga", 0.6667, 0.1667, 0.4148], ["Ga", 0.8333, 0.5, 0.4148], ["Ga", 0.0, 0.8333, 0.4148], ["Ga", 1.0, 0.3333, 0.4148], ["N", 0.0, 0.5, 0.4017], ["N", 0.1667, 0.8333, 0.4017], ["N", 0.0, 0.0, 0.4017], ["N", 0.1667, 0.3333, 0.4017], ["N", 0.3333, 0.6667, 0.4017], ["N", 0.3333, 0.1667, 0.4017], ["N", 0.5, 0.5, 0.4017], ["N", 0.6667, 0.8333, 0.4017], ["N", 0.5, 0.0, 0.4017], ["N", 0.6667, 0.3333, 0.4017], ["N", 0.8333, 0.6667, 0.4017], ["N", 0.8333, 0.1667, 0.4017], ["Ga", 0.0, 0.5, 0.3617], ["Ga", 0.1667, 0.8333, 0.3617], ["Ga", 0.0, 0.0, 0.3617], ["Ga", 0.1667, 0.3333, 0.3617], ["Ga", 0.3333, 0.6667, 0.3617], ["Ga", 0.3333, 0.1667, 0.3617], ["Ga", 0.5, 0.5, 0.3617], ["Ga", 0.6667, 0.8333, 0.3617], ["Ga", 0.5, 0.0, 0.3617], ["Ga", 0.6667, 0.3333, 0.3617], ["Ga", 0.8333, 0.6667, 0.3617], ["Ga", 0.8333, 0.1667, 0.3617], ["N", 0.1667, 0.6667, 0.3486], ["N", 0.3333, 1.0, 0.3486], ["N", 0.1667, 0.1667, 0.3486], ["N", 0.3333, 0.5, 0.3486], ["N", 0.5, 0.8333, 0.3486], ["N", 0.5, 0.3333, 0.3486], ["N", 0.6667, 0.6667, 0.3486], ["N", 0.8333, 1.0, 0.3486], ["N", 0.6667, 0.1667, 0.3486], ["N", 0.8333, 0.5, 0.3486], ["N", 0.0, 0.8333, 0.3486], ["N", 1.0, 0.3333, 0.3486], ["H", 0.3333, 1.0, 0.3277], ["H", 0.1667, 0.1667, 0.3277], ["H", 0.3333, 0.5, 0.3277], ["H", 0.5, 0.8333, 0.3277], ["H", 0.6667, 0.6667, 0.3277], ["H", 0.6667, 0.1667, 0.3277], ["H", 0.8333, 0.5, 0.3277], ["H", 0.0, 0.8333, 0.3277], ["H", 1.0, 0.3333, 0.3277], ["Ga", 0.0038, 0.5039, 0.9985], ["Ga", 0.1713, 0.831, 0.0008], ["Ga", 0.0002, 0.9926, 0.9993], ["Ga", 0.1754, 0.3252, 0.998], ["Ga", 0.332, 0.6596, 0.9981], ["Ga", 0.3323, 0.1576, 0.0018], ["Ga", 0.4967, 0.498, 0.0007], ["Ga", 0.6743, 0.8257, 0.9993], ["Ga", 0.5053, 0.9964, 0.0009], ["Ga", 0.6615, 0.3291, 0.999], ["Ga", 0.8322, 0.6619, 0.0061], ["Ga", 0.835, 0.1644, 0.0002], ["N", 0.1693, 0.6656, 0.0137], ["N", 0.3357, 0.9947, 0.0143], ["N", 0.1648, 0.1571, 0.0137], ["N", 0.3292, 0.495, 0.0133], ["N", 0.5045, 0.8258, 0.0114], ["N", 0.4953, 0.3295, 0.013], ["N", 0.666, 0.6589, 0.0154], ["N", 0.8361, 0.9966, 0.0127], ["N", 0.669, 0.1673, 0.0131], ["N", 0.8322, 0.4935, 0.0127], ["N", 0.0019, 0.8269, 0.0134], ["N", 0.0071, 0.3344, 0.0102], ["Ga", 0.1674, 0.6664, 0.0531], ["Ga", 0.3336, 0.9993, 0.0538], ["Ga", 0.1663, 0.166, 0.0532], ["Ga", 0.332, 0.4994, 0.0528], ["Ga", 0.5001, 0.8313, 0.0523], ["Ga", 0.4996, 0.3333, 0.0531], ["Ga", 0.6654, 0.6659, 0.0545], ["Ga", 0.8338, 0.9994, 0.0528], ["Ga", 0.6671, 0.167, 0.053], ["Ga", 0.8334, 0.4975, 0.0534], ["Ga", 0.0017, 0.8341, 0.0538], ["Ga", 0.0021, 0.3341, 0.0518], ["N", 0.0, 0.5, 0.0663], ["N", 0.1667, 0.8333, 0.0663], ["N", 0.0, 0.0, 0.0663], ["N", 0.1667, 0.3333, 0.0663], ["N", 0.3333, 0.6667, 0.0663], ["N", 0.3333, 0.1667, 0.0663], ["N", 0.5, 0.5, 0.0663], ["N", 0.6667, 0.8333, 0.0663], ["N", 0.5, 0.0, 0.0663], ["N", 0.6667, 0.3333, 0.0663], ["N", 0.8333, 0.6667, 0.0663], ["N", 0.8333, 0.1667, 0.0663], ["Ga", 0.0, 0.5, 0.1063], ["Ga", 0.1667, 0.8333, 0.1063], ["Ga", 0.0, 0.0, 0.1063], ["Ga", 0.1667, 0.3333, 0.1063], ["Ga", 0.3333, 0.6667, 0.1063], ["Ga", 0.3333, 0.1667, 0.1063], ["Ga", 0.5, 0.5, 0.1063], ["Ga", 0.6667, 0.8333, 0.1063], ["Ga", 0.5, 0.0, 0.1063], ["Ga", 0.6667, 0.3333, 0.1063], ["Ga", 0.8333, 0.6667, 0.1063], ["Ga", 0.8333, 0.1667, 0.1063], ["N", 0.1667, 0.6667, 0.1194], ["N", 0.3333, 1.0, 0.1194], ["N", 0.1667, 0.1667, 0.1194], ["N", 0.3333, 0.5, 0.1194], ["N", 0.5, 0.8333, 0.1194], ["N", 0.5, 0.3333, 0.1194], ["N", 0.6667, 0.6667, 0.1194], ["N", 0.8333, 1.0, 0.1194], ["N", 0.6667, 0.1667, 0.1194], ["N", 0.8333, 0.5, 0.1194], ["N", 0.0, 0.8333, 0.1194], ["N", 1.0, 0.3333, 0.1194], ["Ga", 0.1667, 0.6667, 0.1595], ["Ga", 0.3333, 1.0, 0.1595], ["Ga", 0.1667, 0.1667, 0.1595], ["Ga", 0.3333, 0.5, 0.1595], ["Ga", 0.5, 0.8333, 0.1595], ["Ga", 0.5, 0.3333, 0.1595], ["Ga", 0.6667, 0.6667, 0.1595], ["Ga", 0.8333, 1.0, 0.1595], ["Ga", 0.6667, 0.1667, 0.1595], ["Ga", 0.8333, 0.5, 0.1595], ["Ga", 0.0, 0.8333, 0.1595], ["Ga", 1.0, 0.3333, 0.1595], ["N", 0.0, 0.5, 0.1726], ["N", 0.1667, 0.8333, 0.1726], ["N", 0.0, 0.0, 0.1726], ["N", 0.1667, 0.3333, 0.1726], ["N", 0.3333, 0.6667, 0.1726], ["N", 0.3333, 0.1667, 0.1726], ["N", 0.5, 0.5, 0.1726], ["N", 0.6667, 0.8333, 0.1726], ["N", 0.5, 0.0, 0.1726], ["N", 0.6667, 0.3333, 0.1726], ["N", 0.8333, 0.6667, 0.1726], ["N", 0.8333, 0.1667, 0.1726], ["Ga", 0.0, 0.5, 0.2126], ["Ga", 0.1667, 0.8333, 0.2126], ["Ga", 0.0, 0.0, 0.2126], ["Ga", 0.1667, 0.3333, 0.2126], ["Ga", 0.3333, 0.6667, 0.2126], ["Ga", 0.3333, 0.1667, 0.2126], ["Ga", 0.5, 0.5, 0.2126], ["Ga", 0.6667, 0.8333, 0.2126], ["Ga", 0.5, 0.0, 0.2126], ["Ga", 0.6667, 0.3333, 0.2126], ["Ga", 0.8333, 0.6667, 0.2126], ["Ga", 0.8333, 0.1667, 0.2126], ["N", 0.1667, 0.6667, 0.2257], ["N", 0.3333, 1.0, 0.2257], ["N", 0.1667, 0.1667, 0.2257], ["N", 0.3333, 0.5, 0.2257], ["N", 0.5, 0.8333, 0.2257], ["N", 0.5, 0.3333, 0.2257], ["N", 0.6667, 0.6667, 0.2257], ["N", 0.8333, 1.0, 0.2257], ["N", 0.6667, 0.1667, 0.2257], ["N", 0.8333, 0.5, 0.2257], ["N", 0.0, 0.8333, 0.2257], ["N", 1.0, 0.3333, 0.2257], ["H", 0.3333, 1.0, 0.2466], ["H", 0.1667, 0.1667, 0.2466], ["H", 0.3333, 0.5, 0.2466], ["H", 0.5, 0.8333, 0.2466], ["H", 0.6667, 0.6667, 0.2466], ["H", 0.6667, 0.1667, 0.2466], ["H", 0.8333, 0.5, 0.2466], ["H", 0.0, 0.8333, 0.2466], ["H", 1.0, 0.3333, 0.2466], ["Si", 0.7742, 0.7692, 0.6287], ["O", 0.6797, 0.7976, 0.7863], ["O", 0.3356, 0.84, 0.7197], ["O", 0.5943, 0.0774, 0.8413], ["Si", 0.9397, 0.8399, 0.6774], ["O", 0.1082, 0.3393, 0.8806], ["O", 0.3157, 0.9136, 0.8384], ["O", 0.6411, 0.3505, 0.9631], ["O", 0.7324, 0.7925, 0.9657], ["O", 0.6703, 0.3455, 0.9096], ["Si", 0.6047, 0.3913, 0.9338], ["Ca", 0.6421, 0.1813, 0.6348], ["O", 0.8118, 0.2993, 0.8178], ["O", 0.2824, 0.6436, 0.9618], ["Si", 0.362, 0.9888, 0.9482], ["O", 0.8236, 0.1545, 0.9637], ["Ca", 0.4823, 0.957, 0.7545], ["O", 0.9022, 0.8916, 0.6469], ["Ca", 0.2779, 0.461, 0.6384], ["O", 0.494, 0.0014, 0.9641], ["O", 0.7066, 0.0674, 0.6652], ["O", 0.115, 0.1292, 0.8041], ["O", 0.688, 0.013, 0.9185], ["Ca", 0.6823, 0.3626, 0.7128], ["O", 0.7872, 0.2163, 0.7138], ["Ca", 0.8969, 0.5503, 0.9104], ["O", 0.5178, 0.7113, 0.6869], ["O", 0.2492, 0.717, 0.6552], ["O", 0.1949, 0.3726, 0.7775], ["O", 0.7939, 0.3365, 0.6696], ["Si", 0.792, 0.2187, 0.748], ["O", 0.5123, 0.9802, 0.6139], ["Ca", 0.5246, 0.8517, 0.6483], ["O", 0.7238, 0.0619, 0.7585], ["Si", 0.6351, 0.8616, 0.9029], ["Si", 0.7685, 0.1594, 0.834], ["O", 0.6568, 0.663, 0.65], ["O", 0.9529, 0.3268, 0.7579], ["O", 0.7644, 0.8636, 0.885], ["Si", 0.4634, 0.4775, 0.8317], ["O", 0.2254, 0.5919, 0.856], ["O", 0.473, 0.4693, 0.6105], ["O", 0.0445, 0.1607, 0.7432], ["Ca", 0.0138, 0.4924, 0.8297], ["O", 0.3765, 0.462, 0.8598], ["O", 0.4637, 0.0652, 0.7939], ["Si", 0.2034, 0.2935, 0.8048], ["O", 0.3798, 0.9933, 0.916], ["O", 0.573, 0.7282, 0.9229], ["O", 0.1817, 0.1074, 0.9223], ["Si", 0.4594, 0.3586, 0.6815], ["O", 0.0096, 0.9131, 0.8612], ["Ca", 0.9347, 0.1248, 0.6351], ["O", 0.4936, 0.5543, 0.9659], ["O", 0.4369, 0.329, 0.9288], ["Si", 0.8952, 0.8292, 0.8831], ["O", 0.6862, 0.5673, 0.9335], ["Si", 0.6364, 0.6712, 0.6835], ["Si", 0.7706, 0.6042, 0.8442], ["Ca", 0.6589, 0.8558, 0.8424], ["O", 0.933, 0.839, 0.7872], ["O", 0.7922, 0.7823, 0.6948], ["O", 0.2164, 0.8424, 0.961], ["O", 0.8259, 0.1862, 0.8666], ["Si", 0.1656, 0.6734, 0.9489], ["O", 0.6603, 0.3743, 0.6094], ["Si", 0.5119, 0.736, 0.7919], ["O", 0.831, 0.6831, 0.6115], ["O", 0.4952, 0.8524, 0.8109], ["O", 0.7029, 0.5645, 0.7835], ["O", 0.0321, 0.9612, 0.9643], ["Ca", 0.5896, 0.1255, 0.8919], ["O", 0.8052, 0.0503, 0.8211], ["Ca", 0.8981, 0.0281, 0.7791], ["O", 0.7069, 0.8472, 0.6117], ["Si", 0.9508, 0.3167, 0.8844], ["O", 0.813, 0.6563, 0.8765], ["O", 0.0119, 0.5724, 0.9631], ["O", 0.192, 0.8252, 0.6108], ["Si", 0.6217, 0.6609, 0.9471], ["O", 0.8253, 0.2073, 0.6111], ["O", 0.454, 0.2454, 0.7021], ["Ca", 0.2085, 0.8488, 0.6879], ["O", 0.0513, 0.5526, 0.6146], ["Ca", 0.1327, 0.2004, 0.701], ["O", 0.1442, 0.6746, 0.9169], ["O", 0.8797, 0.5786, 0.8289], ["Ca", 0.6561, 0.3486, 0.796], ["O", 0.482, 0.6174, 0.816], ["O", 0.9468, 0.4531, 0.8757], ["O", 0.697, 0.2901, 0.7542], ["Ca", 0.8693, 0.528, 0.6427], ["O", 0.2289, 0.2897, 0.9638], ["O", 0.5899, 0.5122, 0.6943], ["Si", 0.7758, 0.7212, 0.7936], ["O", 0.9735, 0.2301, 0.6754], ["O", 0.6052, 0.4751, 0.8407], ["Ca", 0.2907, 0.7885, 0.88], ["Ca", 0.1072, 0.9379, 0.8207], ["O", 0.8991, 0.2726, 0.916], ["O", 0.0768, 0.9703, 0.6892], ["Si", 0.097, 0.3223, 0.7498], ["Si", 0.0257, 0.989, 0.9326], ["O", 0.3352, 0.1184, 0.9625], ["Si", 0.292, 0.222, 0.9434], ["O", 0.9648, 0.7101, 0.6717], ["O", 0.932, 0.0584, 0.9261], ["O", 0.3871, 0.1948, 0.6103], ["Si", 0.838, 0.1265, 0.9327], ["O", 0.5268, 0.8568, 0.8808], ["O", 0.1526, 0.3656, 0.8287], ["O", 0.1829, 0.4201, 0.7246], ["O", 0.763, 0.7314, 0.8287], ["O", 0.1353, 0.2882, 0.6125], ["Si", 0.4565, 0.9777, 0.8204], ["Si", 0.2033, 0.6962, 0.6235], ["Si", 0.2215, 0.4466, 0.8581], ["O", 0.5329, 0.3456, 0.6526], ["O", 0.96, 0.8448, 0.9143], ["O", 0.3241, 0.6625, 0.6105], ["O", 0.4314, 0.7162, 0.7643], ["Si", 0.5062, 0.3479, 0.6202], ["Ca", 0.3498, 0.6469, 0.7217], ["O", 0.3218, 0.3632, 0.6738], ["Si", 0.8206, 0.2107, 0.6814], ["O", 0.3707, 0.3453, 0.8118]]}, "structure_after_r2scan": {"lattice_angstrom": [[9.567, 5.524, 0.0], [-9.567, 5.524, 0.0], [0.0, 0.0, 48.854]], "sites_fractional": [["Ga", 0.0065, 0.5056, 0.576], ["Ga", 0.1708, 0.8353, 0.574], ["Ga", 0.0007, 0.0017, 0.5665], ["Ga", 0.1638, 0.3322, 0.5773], ["Ga", 0.3334, 0.6672, 0.5736], ["Ga", 0.3378, 0.1668, 0.574], ["Ga", 0.4966, 0.4987, 0.5729], ["Ga", 0.6679, 0.8355, 0.5739], ["Ga", 0.4967, 0.9951, 0.5794], ["Ga", 0.667, 0.3361, 0.5725], ["Ga", 0.8317, 0.6671, 0.5741], ["Ga", 0.8323, 0.1735, 0.5756], ["N", 0.168, 0.6684, 0.5602], ["N", 0.3358, 0.0006, 0.5615], ["N", 0.17, 0.1684, 0.5614], ["N", 0.3299, 0.498, 0.5615], ["N", 0.5016, 0.8337, 0.5618], ["N", 0.5007, 0.3355, 0.5596], ["N", 0.6655, 0.6664, 0.561], ["N", 0.8342, 0.0047, 0.5608], ["N", 0.6622, 0.1657, 0.5619], ["N", 0.8381, 0.5037, 0.562], ["N", 0.0006, 0.8332, 0.5612], ["N", 0.002, 0.338, 0.5619], ["Ga", 0.1665, 0.6661, 0.5211], ["Ga", 0.3351, 0.0002, 0.5219], ["Ga", 0.1698, 0.1699, 0.5208], ["Ga", 0.3323, 0.4997, 0.5216], ["Ga", 0.4996, 0.8342, 0.5219], ["Ga", 0.5003, 0.3337, 0.5205], ["Ga", 0.6661, 0.6664, 0.5212], ["Ga", 0.8314, 0.0011, 0.5205], ["Ga", 0.6649, 0.1653, 0.5221], ["Ga", 0.8348, 0.5001, 0.5216], ["Ga", 0.0006, 0.8314, 0.5205], ["Ga", 0.0006, 0.3345, 0.5222], ["N", 0.0, 0.5, 0.5081], ["N", 0.1667, 0.8333, 0.5081], ["N", 0.0, 0.0, 0.5081], ["N", 0.1667, 0.3333, 0.5081], ["N", 0.3333, 0.6667, 0.5081], ["N", 0.3333, 0.1667, 0.5081], ["N", 0.5, 0.5, 0.5081], ["N", 0.6667, 0.8333, 0.5081], ["N", 0.5, 0.0, 0.5081], ["N", 0.6667, 0.3333, 0.5081], ["N", 0.8333, 0.6667, 0.5081], ["N", 0.8333, 0.1667, 0.5081], ["Ga", 0.0, 0.5, 0.468], ["Ga", 0.1667, 0.8333, 0.468], ["Ga", 0.0, 0.0, 0.468], ["Ga", 0.1667, 0.3333, 0.468], ["Ga", 0.3333, 0.6667, 0.468], ["Ga", 0.3333, 0.1667, 0.468], ["Ga", 0.5, 0.5, 0.468], ["Ga", 0.6667, 0.8333, 0.468], ["Ga", 0.5, 0.0, 0.468], ["Ga", 0.6667, 0.3333, 0.468], ["Ga", 0.8333, 0.6667, 0.468], ["Ga", 0.8333, 0.1667, 0.468], ["N", 0.1667, 0.6667, 0.4549], ["N", 0.3333, 1.0, 0.4549], ["N", 0.1667, 0.1667, 0.4549], ["N", 0.3333, 0.5, 0.4549], ["N", 0.5, 0.8333, 0.4549], ["N", 0.5, 0.3333, 0.4549], ["N", 0.6667, 0.6667, 0.4549], ["N", 0.8333, 1.0, 0.4549], ["N", 0.6667, 0.1667, 0.4549], ["N", 0.8333, 0.5, 0.4549], ["N", 0.0, 0.8333, 0.4549], ["N", 1.0, 0.3333, 0.4549], ["Ga", 0.1667, 0.6667, 0.4148], ["Ga", 0.3333, 1.0, 0.4148], ["Ga", 0.1667, 0.1667, 0.4148], ["Ga", 0.3333, 0.5, 0.4148], ["Ga", 0.5, 0.8333, 0.4148], ["Ga", 0.5, 0.3333, 0.4148], ["Ga", 0.6667, 0.6667, 0.4148], ["Ga", 0.8333, 1.0, 0.4148], ["Ga", 0.6667, 0.1667, 0.4148], ["Ga", 0.8333, 0.5, 0.4148], ["Ga", 0.0, 0.8333, 0.4148], ["Ga", 1.0, 0.3333, 0.4148], ["N", 0.0, 0.5, 0.4017], ["N", 0.1667, 0.8333, 0.4017], ["N", 0.0, 0.0, 0.4017], ["N", 0.1667, 0.3333, 0.4017], ["N", 0.3333, 0.6667, 0.4017], ["N", 0.3333, 0.1667, 0.4017], ["N", 0.5, 0.5, 0.4017], ["N", 0.6667, 0.8333, 0.4017], ["N", 0.5, 0.0, 0.4017], ["N", 0.6667, 0.3333, 0.4017], ["N", 0.8333, 0.6667, 0.4017], ["N", 0.8333, 0.1667, 0.4017], ["Ga", 0.0, 0.5, 0.3617], ["Ga", 0.1667, 0.8333, 0.3617], ["Ga", 0.0, 0.0, 0.3617], ["Ga", 0.1667, 0.3333, 0.3617], ["Ga", 0.3333, 0.6667, 0.3617], ["Ga", 0.3333, 0.1667, 0.3617], ["Ga", 0.5, 0.5, 0.3617], ["Ga", 0.6667, 0.8333, 0.3617], ["Ga", 0.5, 0.0, 0.3617], ["Ga", 0.6667, 0.3333, 0.3617], ["Ga", 0.8333, 0.6667, 0.3617], ["Ga", 0.8333, 0.1667, 0.3617], ["N", 0.1667, 0.6667, 0.3486], ["N", 0.3333, 1.0, 0.3486], ["N", 0.1667, 0.1667, 0.3486], ["N", 0.3333, 0.5, 0.3486], ["N", 0.5, 0.8333, 0.3486], ["N", 0.5, 0.3333, 0.3486], ["N", 0.6667, 0.6667, 0.3486], ["N", 0.8333, 1.0, 0.3486], ["N", 0.6667, 0.1667, 0.3486], ["N", 0.8333, 0.5, 0.3486], ["N", 0.0, 0.8333, 0.3486], ["N", 1.0, 0.3333, 0.3486], ["H", 0.3333, 1.0, 0.3277], ["H", 0.1667, 0.1667, 0.3277], ["H", 0.3333, 0.5, 0.3277], ["H", 0.5, 0.8333, 0.3277], ["H", 0.6667, 0.6667, 0.3277], ["H", 0.6667, 0.1667, 0.3277], ["H", 0.8333, 0.5, 0.3277], ["H", 0.0, 0.8333, 0.3277], ["H", 1.0, 0.3333, 0.3277], ["Ga", 0.0027, 0.5067, 0.9986], ["Ga", 0.1702, 0.8335, 0.001], ["Ga", 0.9991, 0.9965, 0.9996], ["Ga", 0.1734, 0.3284, 0.9986], ["Ga", 0.3308, 0.6618, 0.9974], ["Ga", 0.331, 0.1613, 0.0019], ["Ga", 0.4959, 0.5025, 0.0003], ["Ga", 0.673, 0.8297, 0.9992], ["Ga", 0.5031, 0.9992, 0.0006], ["Ga", 0.6602, 0.3323, 0.9988], ["Ga", 0.8324, 0.6638, 0.0055], ["Ga", 0.8329, 0.1684, 1.0], ["N", 0.169, 0.6683, 0.0138], ["N", 0.3343, 0.9979, 0.0143], ["N", 0.1641, 0.1601, 0.0139], ["N", 0.3286, 0.4984, 0.0134], ["N", 0.5028, 0.8289, 0.0112], ["N", 0.4942, 0.3332, 0.0129], ["N", 0.6669, 0.6629, 0.0149], ["N", 0.8349, 0.001, 0.0126], ["N", 0.6665, 0.1697, 0.0131], ["N", 0.8312, 0.4952, 0.0129], ["N", 0.0012, 0.8301, 0.0132], ["N", 0.0058, 0.3372, 0.0106], ["Ga", 0.1675, 0.6668, 0.053], ["Ga", 0.3336, 0.9998, 0.0537], ["Ga", 0.1663, 0.1664, 0.0533], ["Ga", 0.332, 0.5, 0.0528], ["Ga", 0.4997, 0.8317, 0.052], ["Ga", 0.4994, 0.3338, 0.0529], ["Ga", 0.6655, 0.6661, 0.0542], ["Ga", 0.8335, 0.0002, 0.0527], ["Ga", 0.6665, 0.1673, 0.0529], ["Ga", 0.8332, 0.4978, 0.0533], ["Ga", 0.0015, 0.8342, 0.0537], ["Ga", 0.0019, 0.3345, 0.0518], ["N", 0.0, 0.5, 0.0663], ["N", 0.1667, 0.8333, 0.0663], ["N", 0.0, 0.0, 0.0663], ["N", 0.1667, 0.3333, 0.0663], ["N", 0.3333, 0.6667, 0.0663], ["N", 0.3333, 0.1667, 0.0663], ["N", 0.5, 0.5, 0.0663], ["N", 0.6667, 0.8333, 0.0663], ["N", 0.5, 0.0, 0.0663], ["N", 0.6667, 0.3333, 0.0663], ["N", 0.8333, 0.6667, 0.0663], ["N", 0.8333, 0.1667, 0.0663], ["Ga", 0.0, 0.5, 0.1063], ["Ga", 0.1667, 0.8333, 0.1063], ["Ga", 0.0, 0.0, 0.1063], ["Ga", 0.1667, 0.3333, 0.1063], ["Ga", 0.3333, 0.6667, 0.1063], ["Ga", 0.3333, 0.1667, 0.1063], ["Ga", 0.5, 0.5, 0.1063], ["Ga", 0.6667, 0.8333, 0.1063], ["Ga", 0.5, 0.0, 0.1063], ["Ga", 0.6667, 0.3333, 0.1063], ["Ga", 0.8333, 0.6667, 0.1063], ["Ga", 0.8333, 0.1667, 0.1063], ["N", 0.1667, 0.6667, 0.1194], ["N", 0.3333, 1.0, 0.1194], ["N", 0.1667, 0.1667, 0.1194], ["N", 0.3333, 0.5, 0.1194], ["N", 0.5, 0.8333, 0.1194], ["N", 0.5, 0.3333, 0.1194], ["N", 0.6667, 0.6667, 0.1194], ["N", 0.8333, 1.0, 0.1194], ["N", 0.6667, 0.1667, 0.1194], ["N", 0.8333, 0.5, 0.1194], ["N", 0.0, 0.8333, 0.1194], ["N", 1.0, 0.3333, 0.1194], ["Ga", 0.1667, 0.6667, 0.1595], ["Ga", 0.3333, 1.0, 0.1595], ["Ga", 0.1667, 0.1667, 0.1595], ["Ga", 0.3333, 0.5, 0.1595], ["Ga", 0.5, 0.8333, 0.1595], ["Ga", 0.5, 0.3333, 0.1595], ["Ga", 0.6667, 0.6667, 0.1595], ["Ga", 0.8333, 1.0, 0.1595], ["Ga", 0.6667, 0.1667, 0.1595], ["Ga", 0.8333, 0.5, 0.1595], ["Ga", 0.0, 0.8333, 0.1595], ["Ga", 1.0, 0.3333, 0.1595], ["N", 0.0, 0.5, 0.1726], ["N", 0.1667, 0.8333, 0.1726], ["N", 0.0, 0.0, 0.1726], ["N", 0.1667, 0.3333, 0.1726], ["N", 0.3333, 0.6667, 0.1726], ["N", 0.3333, 0.1667, 0.1726], ["N", 0.5, 0.5, 0.1726], ["N", 0.6667, 0.8333, 0.1726], ["N", 0.5, 0.0, 0.1726], ["N", 0.6667, 0.3333, 0.1726], ["N", 0.8333, 0.6667, 0.1726], ["N", 0.8333, 0.1667, 0.1726], ["Ga", 0.0, 0.5, 0.2126], ["Ga", 0.1667, 0.8333, 0.2126], ["Ga", 0.0, 0.0, 0.2126], ["Ga", 0.1667, 0.3333, 0.2126], ["Ga", 0.3333, 0.6667, 0.2126], ["Ga", 0.3333, 0.1667, 0.2126], ["Ga", 0.5, 0.5, 0.2126], ["Ga", 0.6667, 0.8333, 0.2126], ["Ga", 0.5, 0.0, 0.2126], ["Ga", 0.6667, 0.3333, 0.2126], ["Ga", 0.8333, 0.6667, 0.2126], ["Ga", 0.8333, 0.1667, 0.2126], ["N", 0.1667, 0.6667, 0.2257], ["N", 0.3333, 1.0, 0.2257], ["N", 0.1667, 0.1667, 0.2257], ["N", 0.3333, 0.5, 0.2257], ["N", 0.5, 0.8333, 0.2257], ["N", 0.5, 0.3333, 0.2257], ["N", 0.6667, 0.6667, 0.2257], ["N", 0.8333, 1.0, 0.2257], ["N", 0.6667, 0.1667, 0.2257], ["N", 0.8333, 0.5, 0.2257], ["N", 0.0, 0.8333, 0.2257], ["N", 1.0, 0.3333, 0.2257], ["H", 0.3333, 1.0, 0.2466], ["H", 0.1667, 0.1667, 0.2466], ["H", 0.3333, 0.5, 0.2466], ["H", 0.5, 0.8333, 0.2466], ["H", 0.6667, 0.6667, 0.2466], ["H", 0.6667, 0.1667, 0.2466], ["H", 0.8333, 0.5, 0.2466], ["H", 0.0, 0.8333, 0.2466], ["H", 1.0, 0.3333, 0.2466], ["Si", 0.7668, 0.7661, 0.6287], ["O", 0.6553, 0.8097, 0.7863], ["O", 0.3585, 0.849, 0.7096], ["O", 0.5675, 0.0903, 0.8404], ["Si", 0.9159, 0.8367, 0.6793], ["O", 0.085, 0.3492, 0.8784], ["O", 0.2909, 0.9225, 0.8365], ["O", 0.6375, 0.3636, 0.9635], ["O", 0.7278, 0.805, 0.9649], ["O", 0.664, 0.3575, 0.9097], ["Si", 0.5995, 0.4024, 0.9341], ["Ca", 0.6524, 0.1734, 0.6346], ["O", 0.7779, 0.3243, 0.8187], ["O", 0.2774, 0.6504, 0.9614], ["Si", 0.3545, 0.9949, 0.9483], ["O", 0.8171, 0.1778, 0.9637], ["Ca", 0.4769, 0.9721, 0.7507], ["O", 0.8898, 0.8883, 0.6482], ["Ca", 0.3062, 0.48, 0.6395], ["O", 0.4869, 0.0072, 0.964], ["O", 0.678, 0.0742, 0.6736], ["O", 0.1019, 0.1354, 0.8045], ["O", 0.6777, 0.0261, 0.9196], ["Ca", 0.6906, 0.3829, 0.712], ["O", 0.8079, 0.2537, 0.7163], ["Ca", 0.8867, 0.5691, 0.9097], ["O", 0.4892, 0.6872, 0.6843], ["O", 0.2175, 0.709, 0.656], ["O", 0.201, 0.3782, 0.7766], ["O", 0.7968, 0.3447, 0.6698], ["Si", 0.7899, 0.241, 0.75], ["O", 0.4989, 0.9805, 0.6157], ["Ca", 0.4733, 0.8722, 0.6679], ["O", 0.7097, 0.0795, 0.7581], ["Si", 0.6233, 0.8763, 0.9034], ["Si", 0.741, 0.1813, 0.8331], ["O", 0.6539, 0.6524, 0.65], ["O", 0.9484, 0.3326, 0.7631], ["O", 0.7551, 0.8872, 0.8853], ["Si", 0.4499, 0.4907, 0.8323], ["O", 0.2042, 0.6017, 0.8544], ["O", 0.479, 0.4686, 0.6109], ["O", 0.0311, 0.1664, 0.7442], ["Ca", 0.9914, 0.5102, 0.8287], ["O", 0.3582, 0.4743, 0.8598], ["O", 0.4458, 0.068, 0.7913], ["Si", 0.1959, 0.2994, 0.805], ["O", 0.3694, 0.001, 0.9162], ["O", 0.5652, 0.7397, 0.9226], ["O", 0.1749, 0.1197, 0.9222], ["Si", 0.4496, 0.3476, 0.6828], ["O", 0.9955, 0.9328, 0.8614], ["Ca", 0.9644, 0.136, 0.6358], ["O", 0.4899, 0.5688, 0.9664], ["O", 0.4317, 0.3391, 0.9295], ["Si", 0.8827, 0.8492, 0.8834], ["O", 0.6792, 0.5782, 0.9336], ["Si", 0.6189, 0.6617, 0.6824], ["Si", 0.7601, 0.6294, 0.8446], ["Ca", 0.6518, 0.886, 0.8425], ["O", 0.9074, 0.848, 0.7864], ["O", 0.7656, 0.7835, 0.6955], ["O", 0.2109, 0.8481, 0.9612], ["O", 0.799, 0.2024, 0.8658], ["Si", 0.1594, 0.6797, 0.9487], ["O", 0.6541, 0.3616, 0.6104], ["Si", 0.4878, 0.7466, 0.7926], ["O", 0.8298, 0.6834, 0.6118], ["O", 0.4734, 0.8594, 0.8128], ["O", 0.6765, 0.5741, 0.7854], ["O", 0.0275, 0.9724, 0.9642], ["Ca", 0.5751, 0.1368, 0.8917], ["O", 0.785, 0.0791, 0.8193], ["Ca", 0.8811, 0.0416, 0.7795], ["O", 0.706, 0.8425, 0.6105], ["Si", 0.93, 0.3305, 0.8831], ["O", 0.797, 0.6768, 0.8772], ["O", 0.008, 0.5798, 0.9638], ["O", 0.1798, 0.821, 0.6109], ["Si", 0.6155, 0.6731, 0.9467], ["O", 0.8295, 0.1834, 0.6119], ["O", 0.4577, 0.2443, 0.7041], ["Ca", 0.1723, 0.8314, 0.6888], ["O", 0.0336, 0.5493, 0.6141], ["Ca", 0.116, 0.1981, 0.7024], ["O", 0.1353, 0.683, 0.9169], ["O", 0.8875, 0.6287, 0.8304], ["Ca", 0.6127, 0.3487, 0.7939], ["O", 0.4573, 0.6215, 0.8149], ["O", 0.9286, 0.4689, 0.875], ["O", 0.6999, 0.3182, 0.7549], ["Ca", 0.8586, 0.5299, 0.643], ["O", 0.2253, 0.2983, 0.9643], ["O", 0.5761, 0.5072, 0.6947], ["Si", 0.7509, 0.7332, 0.7938], ["O", 0.9565, 0.2175, 0.6764], ["O", 0.5958, 0.4963, 0.8418], ["Ca", 0.2756, 0.7978, 0.8789], ["Ca", 0.0803, 0.9348, 0.8208], ["O", 0.8847, 0.2856, 0.9149], ["O", 0.0547, 0.9645, 0.6916], ["Si", 0.088, 0.3282, 0.7513], ["Si", 0.018, 0.0052, 0.9329], ["O", 0.329, 0.1247, 0.9625], ["Si", 0.2865, 0.2301, 0.9437], ["O", 0.9363, 0.7022, 0.6754], ["O", 0.9285, 0.0804, 0.9277], ["O", 0.3754, 0.1922, 0.6107], ["Si", 0.829, 0.1438, 0.9328], ["O", 0.5147, 0.8731, 0.8814], ["O", 0.1416, 0.3764, 0.827], ["O", 0.1636, 0.4252, 0.7253], ["O", 0.7417, 0.7503, 0.8289], ["O", 0.1525, 0.3073, 0.6138], ["Si", 0.433, 0.9858, 0.8191], ["Si", 0.1867, 0.6896, 0.6237], ["Si", 0.2024, 0.4571, 0.8565], ["O", 0.5222, 0.3382, 0.6536], ["O", 0.9474, 0.8617, 0.9145], ["O", 0.3056, 0.6543, 0.6112], ["O", 0.4073, 0.7337, 0.765], ["Si", 0.5012, 0.34, 0.621], ["Ca", 0.342, 0.6416, 0.7225], ["O", 0.309, 0.3481, 0.6755], ["Si", 0.8144, 0.2184, 0.6838], ["O", 0.3624, 0.3511, 0.8135]]}, "definitions": "The barrier for holes is the channel's valence edge less the insulator's, and that for electrons is the insulator's conduction edge less the channel's. By our own rule, the glass's valence edge passes over one filled level for every 20 anions, which in oxides usually puts it 0.2 to 0.7 eV under the highest, and with nitrogen can put it further. Its conduction edge passes over up to as many empty levels that are spread over fewer than ten atoms.", "run_times": ["r²SCAN and HSE06 on the channel's crystal (4 atoms): 11 s on 16 vCPUs (Intel Xeon).", "melt, quench and vibrations of the glass with PET-MAD, 6 runs (117 atoms): 1,856 to 2,880 s each on 4 vCPUs (AMD EPYC).", "r²SCAN relaxation of the glass in the DFT code, 6 runs (117 atoms): 149 to 402 s each on 16 vCPUs (AMD EPYC).", "levels of the glass in the DFT code, once with HSE06 and twice with dielectric-dependent PBE0, 6 runs (117 atoms): 276 to 575 s each on 16 vCPUs (AMD EPYC).", "melt and quench of the insulator on the channel with PET-MAD, 10 runs (294 atoms): 819 to 5,974 s each on 16 vCPUs (AMD EPYC, Intel Xeon).", "r²SCAN relaxation of the stack in the DFT code, 10 runs (384 atoms): 336 to 819 s each on 16 vCPUs (AMD EPYC, Intel Xeon)."]}